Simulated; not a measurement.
{"formula": "K2Mn(SO4)2·2H2O", "space_group": "P-1", "property": "electric field gradients and quadrupole couplings", "method": {"name": "r²SCAN+U (U = 1.7 eV on Mn)", "program": "dft", "known_error": "In our tests on 74 crystals, none a known magnet or with a U, 83 quadrupole couplings lay typically 10% from the measured ones, but small ones can be far off, and in four salts with nearly degenerate d orbitals Fe's Mössbauer splittings were mostly 1.6 to 3 times too large."}, "notes": ["The gradients are for atoms at rest. Vzz is the tensor's principal value of largest size. A coupling is the size of eQVzz/h, for the isotope's tabulated quadrupole moment Q (Stone, IAEA, INDC(NDS)-0833, 2021). A site's number counts its element's sites in the structure's order.", "The gradients are those of the magnetic state, whose order, uneven filling of the orbitals or slight distortion can give a site a gradient or an asymmetry that the structure's symmetry forbids. Where it makes a site's atoms differ, the largest is given. An NQR line leaves out the hyperfine field of that order, which would split it.", "Our tests had no ²H. Where water or a CH₃, NH₃ or NH₄ group turns, a measured coupling is an average, and can be far smaller.", "The remaining notes are on the crystal's structure and ground state.", "In our tests on oxides of divalent Mn or Ni, the gap in r²SCAN with a U was mostly too narrow, by up to 1.8 eV.", "r²SCAN+U can choose the wrong magnetic order, or give one to a crystal that really has none."], "caution": "Some of these results are doubtful; see the notes after them.", "values": {"sites": {"K1": {"Vzz_1e21_V_per_m2": -0.51, "asymmetry": 0.9, "isotope": "39K", "quadrupole_coupling_size_MHz": 0.745, "highest_NQR_line_MHz": 0.419}, "K2": {"Vzz_1e21_V_per_m2": -1.27, "asymmetry": 0.93, "isotope": "39K", "quadrupole_coupling_size_MHz": 1.85, "highest_NQR_line_MHz": 1.05}, "Mn": {"Vzz_1e21_V_per_m2": -1.7, "asymmetry": 0.87, "Vzz_axis": "towards a neighbouring O", "isotope": "55Mn", "quadrupole_coupling_size_MHz": 13.6, "highest_NQR_line_MHz": 3.67}, "H1": {"Vzz_1e21_V_per_m2": 3.76, "asymmetry": 0.11, "isotope": "2H", "quadrupole_coupling_size_MHz": 0.26, "highest_NQR_line_MHz": 0.202}, "H2": {"Vzz_1e21_V_per_m2": 3.65, "asymmetry": 0.05, "isotope": "2H", "quadrupole_coupling_size_MHz": 0.252, "highest_NQR_line_MHz": 0.192}, "H3": {"Vzz_1e21_V_per_m2": 3.15, "asymmetry": 0.08, "isotope": "2H", "quadrupole_coupling_size_MHz": 0.218, "highest_NQR_line_MHz": 0.168}, "H4": {"Vzz_1e21_V_per_m2": 3.27, "asymmetry": 0.13, "isotope": "2H", "quadrupole_coupling_size_MHz": 0.226, "highest_NQR_line_MHz": 0.177}, "S1": {"Vzz_1e21_V_per_m2": -1.22, "asymmetry": 0.57, "isotope": "33S", "quadrupole_coupling_size_MHz": 2.04, "highest_NQR_line_MHz": 1.08}, "S2": {"Vzz_1e21_V_per_m2": -1.38, "asymmetry": 0.64, "isotope": "33S", "quadrupole_coupling_size_MHz": 2.32, "highest_NQR_line_MHz": 1.24}, "O1": {"Vzz_1e21_V_per_m2": 13.6, "asymmetry": 0.04, "isotope": "17O", "quadrupole_coupling_size_MHz": 8.39, "highest_NQR_line_MHz": 2.52}, "O2": {"Vzz_1e21_V_per_m2": 14.0, "asymmetry": 0.11, "isotope": "17O", "quadrupole_coupling_size_MHz": 8.65, "highest_NQR_line_MHz": 2.59}, "O3": {"Vzz_1e21_V_per_m2": 13.4, "asymmetry": 0.09, "isotope": "17O", "quadrupole_coupling_size_MHz": 8.31, "highest_NQR_line_MHz": 2.49}, "O4": {"Vzz_1e21_V_per_m2": 14.1, "asymmetry": 0.13, "isotope": "17O", "quadrupole_coupling_size_MHz": 8.72, "highest_NQR_line_MHz": 2.61}, "O5": {"Vzz_1e21_V_per_m2": -11.7, "asymmetry": 0.94, "isotope": "17O", "quadrupole_coupling_size_MHz": 7.27, "highest_NQR_line_MHz": 1.94}, "O6": {"Vzz_1e21_V_per_m2": -13.6, "asymmetry": 0.8, "isotope": "17O", "quadrupole_coupling_size_MHz": 8.41, "highest_NQR_line_MHz": 2.3}, "O7": {"Vzz_1e21_V_per_m2": 14.1, "asymmetry": 0.09, "isotope": "17O", "quadrupole_coupling_size_MHz": 8.72, "highest_NQR_line_MHz": 2.61}, "O8": {"Vzz_1e21_V_per_m2": 14.1, "asymmetry": 0.1, "isotope": "17O", "quadrupole_coupling_size_MHz": 8.73, "highest_NQR_line_MHz": 2.61}, "O9": {"Vzz_1e21_V_per_m2": 13.5, "asymmetry": 0.13, "isotope": "17O", "quadrupole_coupling_size_MHz": 8.36, "highest_NQR_line_MHz": 2.5}, "O10": {"Vzz_1e21_V_per_m2": 13.7, "asymmetry": 0.07, "isotope": "17O", "quadrupole_coupling_size_MHz": 8.5, "highest_NQR_line_MHz": 2.55}}}, "structure": {"cell": {"a": 6.543, "b": 7.312, "c": 10.693, "alpha": 72.76, "beta": 74.07, "gamma": 69.93}, "sites": [["K", "2i", 0.2102, 0.249, 0.0994], ["K", "2i", 0.2635, 0.733, 0.43], ["Mn", "2i", 0.2465, 0.0321, 0.7496], ["H", "2i", 0.1616, 0.4315, 0.7173], ["H", "2i", 0.2638, 0.6563, 0.8612], ["H", "2i", 0.3694, 0.6769, 0.7082], ["H", "2i", 0.3659, 0.3355, 0.7923], ["S", "2i", 0.2559, 0.7748, 0.075], ["S", "2i", 0.2679, 0.2274, 0.4138], ["O", "2i", 0.0746, 0.3693, 0.36], ["O", "2i", 0.1113, 0.8752, 0.1846], ["O", "2i", 0.142, 0.6585, 0.0417], ["O", "2i", 0.1903, 0.1068, 0.5468], ["O", "2i", 0.235, 0.7271, 0.7721], ["O", "2i", 0.2931, 0.3187, 0.729], ["O", "2i", 0.3087, 0.9327, 0.9558], ["O", "2i", 0.3929, 0.087, 0.323], ["O", "2i", 0.4165, 0.3324, 0.4255], ["O", "2i", 0.4646, 0.6446, 0.1184]], "relaxed_in": "r²SCAN+U (U = 1.7 eV on Mn)", "starting_structure": "a measured one from the Crystallography Open Database"}, "ground_state": {"method": "r²SCAN+U", "program": "dft", "energy_above_hull_meV_per_atom": 0, "magnetic_order": "antiferromagnetic"}, "notes_on_the_results": {"notes": ["By Löwdin's projections, Mn's d orbitals hold 5.19 electrons, and dxy + dx²−y² − (dxz + dyz)/2 − dz² is −0.01, with z along the axis of Vzz. These counts move charge from anions to cations, so they compare only between sites with like neighbours, and to about 0.03 electron. A positive imbalance makes Vzz more positive, but uneven p orbitals, which aren't counted, often outweigh it.", "Where the asymmetry is near 1, Vzz's sign and axis say little."]}, "run_times": {"this_property": ["r²SCAN+U single point with electric field gradients (38 atoms, 90 k-points, spin-polarised): 1.7 min on 16 vCPUs (AMD EPYC).", "r²SCAN+U single point (38 atoms, 90 k-points, spin-polarised): 2.4 min on 16 vCPUs (AMD EPYC).", "Together these used 65 vCPU-minutes."]}}